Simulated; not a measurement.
{"material": "amorphous SiO₂/largely crystalline HfO₂ with an oxide layer of 75% Lu and 25% Sn", "family": "dipole layers between amorphous silica and largely crystalline hafnia", "design": {"dopant": "Sn", "codopant": "Lu", "share": 75}, "added_cations_1e14_per_cm2": {"Lu": 5.44, "Sn": 1.81}, "method": "Learned potentials made this structure. NEP89 quenched the two films, and PET-MAD relaxed them, and then, with every mass set to 25 u, melted the middle of the stack at 5000 K, held it at 3200 K for 4.5 ps, cooled it to 1400 K in 9 ps and then to 100 K, and relaxed it. r²SCAN at 500 eV (PAW, Γ point, dipole correction) then relaxed it for up to 12 steps, towards 0.12 eV/Å. Atoms tagged 0 stayed where the potentials put them, and those tagged 2 moved as one body. The undoped stacks' and crystalline oxides' values were calculated beforehand in the DFT code, with the same PAW files. A threshold shift is the vacuum step of a blank, which is the same stack with a layer of HfO₂, less this stack's.", "check_against_measurements": "This method missed its check: for six elements, differences between mean shifts were 0.32 V off, where 0.25 was allowed and predicting no change gives 0.44. That supports a large change's direction, and not its size. The other quantities are unchecked. No measured shift was compared for Lu. No measured shift was compared for Sn.", "limits": "There is no silicon channel, gate metal or fixed charge, and the layer was put at the interface by hand. The potentials have no explicit long-range electrostatics. PET-MAD's energies favour large dipoles more than r²SCAN's do, so it probably exaggerates differences between layers. The slab's free faces can set its gap. The melt's height is fixed by an assumed volume for each oxide, which the added thickness mostly repeats.", "note": "This is one small glass. Its step scatters from glass to glass by 0.6 to 1.2 V, depending on the layer, so only the mean of many is a prediction. A state's shares are as the DFT code divides it among the atoms, and another division would give other shares.", "zero_of_the_shifts": "The blank only adds HfO₂ to HfO₂, which should shift nothing, yet its vacuum step lies 0.26 ± 0.05 V from that of the stack with no layer, for an unknown cause. So the zero of these shifts is unsure by about that much, and those from the blank were mostly more negative than the measured ones.", "threshold_shift_of_all_cells_V": {"mean": -0.332, "standard_error": 0.072, "cells": 120, "mean_from_the_stack_with_no_layer": -0.061}, "r2SCAN": {"vacuum_step_hafnia_less_silica_eV": -1.616, "slab_gap_eV": 3.148, "highest_filled_state_shares": {"Si": 0.04, "O": 0.95, "Hf": 0.0, "Lu": 0.0, "Sn": 0.0}, "lowest_empty_state_shares": {"Si": 0.01, "O": 0.56, "Hf": 0.09, "Lu": 0.05, "Sn": 0.29}, "threshold_shift_V": 0.211, "largest_force_left_eV_per_angstrom": 0.109, "dopants": {"Lu": {"effective_coordination_number": 5.21, "oxygen_bond_angstrom": 2.192, "share_of_its_oxygens_on_Si": 0.43, "share_of_its_oxygens_on_Hf": 0.57}, "Sn": {"effective_coordination_number": 5.39, "oxygen_bond_angstrom": 2.055, "share_of_its_oxygens_on_Si": 0.0, "share_of_its_oxygens_on_Hf": 1.0}}, "Si_O_Si_bridges": 42, "oxygens_on_one_Si": 11, "O_O_bonds": 0}, "structure_from_the_learned_potentials": {"cell_angstrom": [10.5, 10.5, 29.0], "elements": "Si O Si O O Si Si O Si O O O O Si O Si O O O O Si O Si O O Si Si Si O O O O Si O O Si O O O Si O O O Si O Si O O O O O O O Si Si O O O O O O O Si Si Si O Si O O Si O O O Hf O O O Hf Hf O Hf O O O O O O O O O O Hf O O O Hf O O O Hf O O O O O Hf O O O Hf O Hf O Hf Hf O Hf O O O O O Hf Hf O Hf Hf O O O Hf O Hf Hf O O Hf O O O Hf O Hf Hf O Lu O O Lu O Lu Sn O O O O O O Sn O O O Lu Lu Lu", "tags": "000011000110111111111010000111101010110101001101010011001110000000001100122111212212122122211111112122112221221221221211122211112212211221222111111111111111111111111", "positions_angstrom": [[4.75, 7.036, 8.596], [2.42, 5.132, 5.85], [0.911, 1.338, 6.115], [9.968, 1.146, 5.346], [6.62, 1.98, 12.11], [7.993, 6.395, 8.888], [4.015, 5.354, 6.228], [6.361, 6.863, 8.806], [9.177, 10.267, 5.779], [7.91, 5.975, 10.482], [8.219, 0.159, 11.736], [8.077, 5.046, 7.948], [8.928, 2.847, 11.112], [3.734, 1.252, 10.934], [5.859, 6.363, 14.666], [8.75, 6.709, 11.605], [3.312, 4.456, 9.885], [7.463, 4.172, 13.48], [4.646, 1.035, 9.573], [1.173, 8.842, 9.922], [1.81, 4.684, 9.363], [4.184, 5.686, 7.836], [4.044, 7.055, 11.72], [8.884, 2.545, 8.061], [4.571, 6.675, 5.44], [6.017, 2.934, 6.203], [1.333, 4.062, 6.444], [7.828, 1.616, 11.051], [0.045, 3.349, 13.155], [5.688, 4.305, 11.447], [6.626, 9.383, 17.918], [9.097, 10.41, 7.419], [10.182, 3.817, 11.64], [2.568, 8.235, 5.459], [3.027, 8.036, 12.404], [8.727, 3.839, 7.087], [8.032, 6.818, 13.091], [7.173, 1.303, 9.608], [7.56, 3.459, 5.998], [6.492, 7.356, 13.534], [10.188, 4.301, 6.45], [4.183, 0.213, 12.128], [1.618, 2.688, 5.609], [0.97, 7.788, 8.812], [1.499, 6.282, 9.108], [9.545, 9.873, 11.101], [4.386, 8.223, 7.536], [0.062, 10.041, 12.356], [6.209, 0.022, 7.454], [9.744, 0.415, 9.805], [0.701, 8.116, 7.277], [10.209, 9.089, 5.258], [2.249, 0.892, 10.541], [4.059, 4.242, 11.284], [6.171, 10.5, 5.824], [0.667, 1.459, 7.714], [9.363, 7.247, 8.76], [3.749, 2.718, 11.668], [4.079, 7.243, 10.062], [5.818, 1.536, 5.363], [7.659, 10.104, 5.249], [1.819, 3.884, 7.965], [4.148, 8.184, 5.913], [5.887, 1.155, 8.564], [1.2, 8.951, 5.973], [4.926, 4.071, 5.81], [9.696, 1.158, 8.305], [5.078, 9.391, 5.323], [0.745, 4.015, 10.425], [6.275, 3.465, 12.716], [1.77, 10.483, 5.984], [5.759, 2.565, 7.773], [3.583, 2.324, 18.797], [4.232, 2.55, 23.327], [0.232, 9.554, 21.739], [6.747, 4.222, 20.083], [9.972, 6.726, 17.92], [5.565, 9.414, 19.586], [6.898, 7.8, 22.224], [1.355, 0.939, 20.141], [4.235, 6.049, 23.326], [3.089, 0.801, 23.749], [9.582, 4.342, 19.049], [5.531, 7.799, 23.696], [9.02, 8.694, 19.33], [0.234, 6.052, 21.738], [5.482, 9.553, 21.74], [4.468, 4.668, 19.142], [0.279, 4.3, 23.693], [8.008, 2.55, 21.935], [8.01, 6.051, 21.933], [4.03, 1.042, 17.191], [6.749, 7.843, 20.196], [0.131, 8.356, 14.984], [5.884, 1.889, 17.772], [8.186, 8.116, 17.711], [3.748, 4.051, 16.376], [9.379, 3.4, 16.038], [8.338, 4.301, 23.746], [0.405, 5.966, 19.566], [5.48, 2.552, 21.74], [3.09, 7.801, 23.748], [5.201, 0.37, 15.722], [1.285, 7.8, 20.048], [0.229, 2.549, 21.736], [9.484, 2.549, 23.323], [3.088, 4.301, 23.751], [10.469, 0.82, 15.193], [5.53, 4.299, 23.696], [9.487, 9.55, 23.327], [9.467, 1.114, 19.083], [9.483, 6.049, 23.324], [0.282, 0.802, 23.696], [0.641, 6.683, 16.167], [1.647, 4.301, 22.223], [2.76, 9.551, 21.936], [5.393, 4.534, 15.368], [5.483, 6.05, 21.739], [6.838, 4.102, 16.555], [2.357, 1.017, 16.041], [3.583, 5.524, 12.158], [8.341, 0.802, 23.751], [4.234, 9.551, 23.325], [6.897, 0.801, 22.225], [0.964, 9.645, 17.951], [0.221, 2.547, 19.522], [10.473, 9.935, 19.634], [8.639, 9.443, 16.322], [2.758, 2.551, 21.938], [2.761, 6.05, 21.936], [5.492, 2.67, 19.574], [5.53, 0.802, 23.698], [1.647, 0.8, 22.221], [5.825, 6.088, 19.608], [6.28, 0.805, 20.125], [8.009, 9.551, 21.942], [1.649, 7.8, 22.222], [4.461, 7.556, 19.253], [8.34, 7.798, 23.75], [0.281, 7.802, 23.694], [6.896, 4.3, 22.222], [0.902, 4.919, 15.309], [0.66, 2.753, 15.638], [8.49, 4.861, 17.324], [5.208, 3.166, 13.929], [8.98, 9.872, 14.18], [6.781, 8.909, 13.908], [5.581, 7.298, 12.204], [9.249, 4.888, 14.148], [7.177, 6.301, 18.057], [5.756, 0.333, 13.673], [2.825, 4.137, 18.168], [9.002, 6.165, 15.845], [1.549, 4.287, 20.022], [1.86, 5.96, 18.001], [1.142, 2.976, 17.629], [9.831, 5.479, 12.021], [7.613, 0.9, 14.587], [1.144, 9.845, 15.974], [9.153, 8.258, 11.238], [2.233, 8.068, 16.326], [3.924, 10.01, 18.434], [7.213, 0.622, 16.613], [2.666, 8.185, 18.407], [2.038, 9.674, 11.654]]}, "structure_after_r2SCAN": {"cell_angstrom": [10.5, 10.5, 29.0], "elements": "Si O Si O O Si Si O Si O O O O Si O Si O O O O Si O Si O O Si Si Si O O O O Si O O Si O O O Si O O O Si O Si O O O O O O O Si Si O O O O O O O Si Si Si O Si O O Si O O O Hf O O O Hf Hf O Hf O O O O O O O O O O Hf O O O Hf O O O Hf O O O O O Hf O O O Hf O Hf O Hf Hf O Hf O O O O O Hf Hf O Hf Hf O O O Hf O Hf Hf O O Hf O O O Hf O Hf Hf O Lu O O Lu O Lu Sn O O O O O O Sn O O O Lu Lu Lu", "tags": "000011000110111111111010000111101010110101001101010011001110000000001100122111212212122122211111112122112221221221221211122211112212211221222111111111111111111111111", "positions_angstrom": [[4.75, 7.036, 8.596], [2.42, 5.132, 5.85], [0.911, 1.338, 6.115], [9.968, 1.146, 5.346], [6.663, 2.164, 12.047], [7.988, 6.396, 8.871], [4.015, 5.354, 6.228], [6.361, 6.863, 8.806], [9.177, 10.267, 5.779], [7.87, 6.041, 10.475], [8.27, 0.335, 11.74], [8.077, 5.046, 7.948], [8.962, 2.992, 11.11], [3.754, 1.323, 10.936], [5.86, 6.768, 14.549], [8.746, 6.88, 11.49], [3.319, 4.546, 9.877], [7.358, 4.49, 13.458], [4.665, 1.024, 9.589], [1.21, 8.858, 9.9], [1.831, 4.723, 9.331], [4.184, 5.686, 7.836], [4.102, 7.155, 11.7], [8.884, 2.545, 8.061], [4.571, 6.675, 5.44], [6.017, 2.934, 6.203], [1.333, 4.062, 6.444], [7.86, 1.758, 11.008], [0.111, 3.649, 13.132], [5.753, 4.399, 11.273], [6.903, 10.384, 17.768], [9.097, 10.41, 7.419], [10.204, 3.999, 11.595], [2.568, 8.235, 5.459], [3.016, 8.05, 12.404], [8.727, 3.839, 7.087], [8.046, 7.05, 12.976], [7.192, 1.347, 9.596], [7.56, 3.459, 5.998], [6.554, 7.7, 13.412], [10.188, 4.301, 6.45], [4.193, 0.314, 12.156], [1.618, 2.688, 5.609], [0.97, 7.788, 8.812], [1.52, 6.301, 9.072], [9.542, 9.996, 11.075], [4.386, 8.223, 7.536], [0.093, 10.153, 12.281], [6.209, 0.022, 7.454], [9.774, 0.486, 9.791], [0.701, 8.116, 7.277], [10.209, 9.089, 5.258], [2.259, 0.985, 10.56], [4.121, 4.332, 11.23], [6.171, 10.5, 5.824], [0.667, 1.459, 7.714], [9.392, 7.208, 8.778], [3.811, 2.809, 11.623], [4.076, 7.285, 10.046], [5.818, 1.536, 5.363], [7.659, 10.104, 5.249], [1.819, 3.884, 7.965], [4.148, 8.184, 5.913], [5.887, 1.155, 8.564], [1.2, 8.951, 5.973], [4.926, 4.071, 5.81], [9.696, 1.158, 8.305], [5.078, 9.391, 5.323], [0.771, 4.088, 10.4], [6.292, 3.65, 12.615], [1.77, 10.483, 5.984], [5.759, 2.565, 7.773], [3.854, 3.222, 18.679], [4.49, 3.534, 22.98], [0.49, 10.537, 21.391], [6.974, 5.199, 19.752], [10.164, 7.529, 17.532], [5.692, 10.416, 19.283], [7.156, 8.783, 21.877], [1.572, 1.871, 19.809], [4.492, 7.032, 22.979], [3.347, 1.784, 23.402], [9.82, 5.244, 18.824], [5.789, 8.782, 23.349], [9.587, 9.266, 19.317], [0.492, 7.036, 21.391], [5.74, 10.536, 21.393], [4.732, 5.653, 18.616], [0.537, 5.283, 23.346], [8.266, 3.533, 21.588], [8.268, 7.034, 21.586], [4.187, 2.058, 16.856], [7.048, 8.813, 19.784], [0.303, 8.986, 14.754], [6.093, 2.804, 17.421], [8.372, 8.983, 17.833], [3.977, 4.33, 16.178], [9.572, 3.965, 15.935], [8.596, 5.284, 23.399], [0.638, 6.979, 19.223], [5.737, 3.535, 21.393], [3.348, 8.784, 23.401], [5.356, 1.033, 15.655], [1.698, 8.687, 19.704], [0.487, 3.532, 21.388], [9.741, 3.532, 22.976], [3.345, 5.284, 23.404], [10.585, 1.41, 14.919], [5.787, 5.283, 23.349], [9.744, 10.533, 22.98], [9.685, 1.96, 18.738], [9.741, 7.032, 22.976], [0.54, 1.785, 23.348], [0.869, 7.313, 15.788], [1.905, 5.284, 21.875], [3.018, 10.535, 21.589], [5.633, 4.894, 15.132], [5.74, 7.033, 21.392], [7.142, 4.879, 16.317], [2.489, 1.813, 15.697], [3.75, 5.604, 12.171], [8.598, 1.786, 23.404], [4.492, 10.534, 22.978], [7.155, 1.784, 21.878], [1.24, 10.47, 17.624], [0.396, 3.466, 19.201], [10.772, 10.852, 19.284], [8.903, 10.133, 16.311], [3.015, 3.535, 21.59], [3.019, 7.033, 21.589], [5.757, 3.599, 19.23], [5.788, 1.785, 23.35], [1.904, 1.783, 21.874], [6.033, 7.025, 19.266], [6.553, 1.782, 19.803], [8.267, 10.534, 21.595], [1.906, 8.784, 21.875], [4.707, 8.529, 18.978], [8.598, 8.781, 23.403], [0.539, 8.785, 23.347], [7.154, 5.284, 21.875], [1.122, 5.462, 15.02], [0.867, 3.376, 15.348], [8.753, 5.696, 17.101], [5.222, 3.38, 13.817], [9.082, 10.303, 14.112], [6.887, 9.226, 13.832], [5.628, 7.59, 12.093], [9.233, 5.21, 14.036], [7.43, 7.165, 17.751], [5.811, 0.644, 13.656], [3.014, 4.951, 17.91], [9.33, 6.705, 15.475], [1.792, 5.26, 19.692], [2.078, 6.789, 17.592], [1.392, 3.754, 17.4], [9.852, 5.672, 11.904], [7.701, 1.35, 14.4], [1.353, 10.55, 15.635], [9.117, 8.415, 11.092], [2.494, 8.859, 15.91], [4.091, 10.985, 18.153], [7.536, 1.475, 16.456], [2.962, 9.066, 17.982], [2.071, 9.72, 11.636]]}, "run_times": ["melt and quench of 2 cells with the learned potential PET-MAD, 64 runs (165 atoms): 3,863 to 7,156 s each on 4 vCPUs (AMD EPYC).", "r²SCAN relaxation, 128 runs (165 atoms): 141 to 1,082 s each on 16 vCPUs (AMD EPYC, Intel Xeon).", "HSE06 single point, 4 runs (165 atoms): 471 to 678 s each on 16 vCPUs (AMD EPYC)."]}